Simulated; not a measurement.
{"formula": "SrMnZrN3", "space_group": "P2_1/m", "property": "altermagnetism and spin splitting", "method": {"name": "r²SCAN", "program": "dft", "known_error": "Its classing of a given order agreed with a second analysis for all 137 antiferromagnets in our tests, so it is as sure as the calculated order and structure."}, "notes": ["In the calculated order, spins are opposed in all of the Mn–Mn pairs at 2.49 Å and in none at 3.46 Å. The real crystal's pattern can be another.", "The remaining notes are on the crystal's structure and ground state.", "r²SCAN can choose the wrong magnetic order, or give one to a crystal that really has none."], "caution": "The crystal's structure or ground state is in some doubt; see the notes after the results.", "structure": {"cell": {"a": 7.063, "b": 3.457, "c": 7.799, "beta": 103.68}, "sites": [["Sr", "2e", 0.1831, 0.25, 0.1943], ["Mn", "2e", 0.0874, 0.25, 0.6041], ["Zr", "2e", 0.6532, 0.25, 0.1405], ["N", "2e", 0.1306, 0.25, 0.8536], ["N", "2e", 0.5574, 0.25, 0.8638], ["N", "2e", 0.8343, 0.25, 0.4409]], "relaxed_in": "r²SCAN", "starting_structure": "a calculated one from the Alexandria database"}, "values": {"is_altermagnet": false, "largest_spin_moment_within_a_sphere_μB": 2.52}, "ground_state": {"method": "r²SCAN", "program": "dft", "energy_above_hull_meV_per_atom": 86, "magnetic_order": "antiferromagnetic"}, "notes_on_the_results": {"notes": ["It isn't an altermagnet, since an inversion takes one spin's atoms to the other's, which makes the two spins' bands the same at every k-point. None of the orders that were searched is one.", "The remaining notes are on the crystal's structure and ground state.", "Calculated moments can open a gap as narrow as this crystal's in one that is really a metal, as r²SCAN's do in TaSe₂, though a real gap may also be wider."]}}